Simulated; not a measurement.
{"formula": "HfRh3", "space_group": "Pm-3m", "property": "the elastic constants, and the bulk, shear and Young's moduli, in HSE06+D3", "method": {"name": "small strains in HSE06, starting from the crystal as relaxed in HSE06+D3", "program": "dft", "run_in": "HSE06+D3", "as_run": ["The DFT code strained the relaxed crystal in HSE06+D3. Its stresses are corrected for a coarse k-mesh by runs of r²SCAN+rVV10. r²SCAN has next to no gap there, so that correction is rough."], "in_general": "The crystal is relaxed in HSE06, with D3 dispersion if its ground state is in HSE06+D3 or has layers, chains or molecules, and strained slightly along each independent direction, in its magnetic order. Each cell's atoms are relaxed on a coarse k-mesh, and r²SCAN's change of stress on a fine one corrects for that, except in magnetic, correlated or nearly gapless insulators. The moduli are Hill's means at 0 K. The DFT code relaxes the crystal and each strained cell's atoms, and gives the stresses. Our own scripts combine them and fit the constants."}, "caution": "Some of these results are doubtful; see the notes after them.", "values": {"bulk_modulus_in_HSE06+D3_in_GPa": 272, "shear_modulus_in_HSE06+D3_in_GPa": 157, "Young's_modulus_in_HSE06+D3_in_GPa": 395}, "structure": {"cell": {"a": 3.854}, "sites": [["Hf", "1a", 0, 0, 0], ["Rh", "3c", 0, 0.5, 0.5]], "relaxed_in": "HSE06+D3", "starting_structure": "a measured one from the Crystallography Open Database"}, "notes_on_the_results": {"notes": ["The DFT code strained the relaxed crystal in HSE06+D3. Its stresses are corrected for a coarse k-mesh by runs of r²SCAN+rVV10. r²SCAN has next to no gap there, so that correction is rough.", "Elastic constants in GPa (atoms relaxed under strains of about 2%): C₁₁ = 423, C₁₂ = 197, C₄₄ = 196.", "A polycrystal, by Hill's mean: bulk modulus 272 GPa, shear modulus 157 GPa, Young's modulus 395 GPa, Poisson's ratio 0.26.", "With 686 k-points on the coarse mesh in place of 500, the bulk and shear moduli are 272 and 157 GPa, and single strains' stiffnesses move by up to 1%.", "Held at the hybrid's lattice and not its own, and with its atoms relaxed, r²SCAN+rVV10 gives a bulk modulus of 295 GPa and a shear modulus of 148 GPa."], "on_the_method": {"caveats": ["With 686 k-points on the coarse mesh in place of 500, the bulk and shear moduli are 272 and 157 GPa, and single strains' stiffnesses move by up to 1%."]}}, "run_times": {"this_calculation": ["r²SCAN+rVV10 relaxation in a fixed cell for the elastic constants, 3 runs (4 atoms, 19×19×19 k-mesh, 1 step): 5 to 33 s each on 16 vCPUs, summing to 54 s.", "HSE06+D3 relaxation in a fixed cell for the elastic constants, 2 runs (4 atoms, 500 k-points, 1 step): 53 s to 2.5 min each on 16 vCPUs.", "r²SCAN+rVV10 single point for the elastic constants, 4 runs (4 atoms): from 6 s (686 k-points) to 12 s (500 k-points) on 4 vCPUs, summing to 34 s.", "r²SCAN+rVV10 single point for the elastic constants, 2 runs (4 atoms, 19×19×19 k-mesh): 9 to 12 s each on 16 vCPUs (AMD EPYC).", "HSE06+D3 single point for the elastic constants, 2 runs (4 atoms, 686 k-points): 85 to 96 s each on 16 vCPUs (Intel Xeon).", "Together these used 2.1 vCPU-hours."]}}